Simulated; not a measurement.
{"formula": "Sr2Pd6GeBi", "space_group": "C2/m", "property": "orbital make-up of the electronic states", "method": {"name": "r²SCAN, with Löwdin's projections of the states", "program": "our DFT code", "known_error": "In our tests on 61 crystals, our DFT code and VASP agreed within 0.05 eV on a centre and 1 point on a share nine times in ten, but another choice of orbitals often changes a share by 10 to 60% of itself, and typically moves a centre by 0.1 eV, or by 0.3 for an early metal's d and 0.7 for a metal's p."}, "notes": ["Our DFT code projects the states on free atoms' orbitals, made orthogonal by Löwdin's method, and our own script averages over energy, so counts and shares are approximate.", "A shell's centre is the mean energy of the middle 80% of its filled states, over all its element's atoms, and its marks are the means around their 10% and 90% points. Its count includes its share of the bonds, so a formally empty shell has one too.", "Energies are from the Fermi level, and states are counted down to −12 eV, or −17 for Ge 4s, Ge 4p, Bi 6s and Bi 6p. A shell may have gaps between its marks, so its centre is a mean and needn't be a level. Weight in a distant band can pull a mark far out, and the centre too.", "Densities of states are of both spins, and are converged to about 5%, except beside narrow peaks and in dips. Those at the Fermi level are averaged over about 0.1 eV, so beside a steep edge they take in its tail.", "The rest of the states lies in shells that aren't named, such as most elements' outer s, or in no orbital, as between the atoms. Most metals' empty p shells aren't projected on, so their neighbours' counts and shares take in part of that weight.", "The empty d shell of Sr is projected on for the shares, and not for the counts.", "The d shell of Sr is wide enough to take in part of the neighbours' states, so its weight at the Fermi level can be too high.", "These states are calculated without spin–orbit coupling, which would split Bi 6p."], "values": {"filled_shells": {"Pd 4d": {"electrons_per_atom": 9.5, "centre_eV": -2.75, "lower_mark_eV": -4.3, "upper_mark_eV": -1.4}, "Ge 4s": {"electrons_per_atom": 1.4, "centre_eV": -9.3, "lower_mark_eV": -9.7, "upper_mark_eV": -4.2}, "Ge 4p": {"electrons_per_atom": 2.9, "centre_eV": -3.32, "lower_mark_eV": -5.5, "upper_mark_eV": -0.6}, "Bi 6s": {"electrons_per_atom": 1.7, "centre_eV": -11.63, "lower_mark_eV": -11.8, "upper_mark_eV": -7.0}, "Bi 6p": {"electrons_per_atom": 3.7, "centre_eV": -3.09, "lower_mark_eV": -5.3, "upper_mark_eV": -0.4}}, "states_at_the_fermi_level_per_eV_per_atom": 0.42, "mean_states_per_eV_per_atom_in_ranges_from_the_fermi_level": {"−1.5 to 0 eV": 0.62, "−0.3 to 0 eV": 0.51, "0 to 0.3 eV": 0.34, "0 to 1.5 eV": 0.36}, "shares_at_the_fermi_level_percent": {"Pd 4d": 40, "Bi 6p": 19, "Ge 4p": 13, "Sr 4d": 9, "Bi 6s": 1, "the rest": 17}, "states_at_the_fermi_level_per_eV_per_atom_of_its_element": {"Sr 4d": 0.19, "Pd 4d": 0.28, "Ge 4s": 0.02, "Ge 4p": 0.55, "Bi 6s": 0.029, "Bi 6p": 0.78}}, "structure": {"cell": {"a": 12.15, "b": 5.604, "c": 8.675, "beta": 130.92}, "sites": [["Sr", "4i", 0.2533, 0, 0.7238], ["Pd", "4i", 0.2449, 0, 0.0994], ["Pd", "8j", 0.0125, 0.2465, 0.7771], ["Ge", "2a", 0, 0, 0], ["Bi", "2d", 0, 0.5, 0.5]], "relaxed_in": "r²SCAN", "starting_structure": "a calculated one from the Alexandria database"}, "ground_state": {"method": "r²SCAN", "program": "our DFT code", "energy_above_hull_meV_per_atom": 74, "magnetic_order": "none"}, "notes_on_the_results": {"notes": ["Within 1.5 eV of the Fermi level the density of states, per eV and atom and averaged over about 0.1 eV, is highest (1.20) at the lower end of that range. Within 1.5 eV of the Fermi level it is lowest (0.27) at −0.55 eV."]}, "run_times": {"this_property": ["Our DFT code, r²SCAN single point with density of states, 2 runs (10 atoms, 8×8×8 k-mesh, 14×14×14 k-mesh for the density of states): 70 to 78 s each on 16 vCPUs (AMD EPYC).", "Of these, the runs added for the analysis of the shells (methods run: r²SCAN) used 21 vCPU-minutes.", "Of these, the runs added for the analysis of the Fermi level (methods run: r²SCAN) used 19 vCPU-minutes.", "A calculation may also rest on runs that weren't added for it."]}}